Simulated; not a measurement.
{"material": "amorphous Nb₀.₆Hf₀.₄O₂.₃ on GaN", "family": "amorphous insulators on GaN and silicon carbide", "design": {"channel": "GaN", "host": "Nb", "guest": "Hf", "share": 0.4, "nitrogen": 0}, "what": "one periodic stack of amorphous Nb₀.₆Hf₀.₄O₂.₃ and GaN(0001), with two interfaces", "formula": "Ga120Hf12Nb18H18N120O78", "method": "Quenched from the melt with the learned potential PET-MAD, and partly relaxed in r²SCAN with the channel's inner planes held. The barriers use this stack's line-up, HSE06 edges for the channel, and dielectric-dependent PBE0 edges for the vibrating glass. The channel is two mirrored halves, whose backs are capped with hydrogen and face each other across a gap.", "check_against_measurements": {"summary": "Barriers for holes were compared with 18 photoemission values from three groups, mostly of simple oxides on GaN. A change of insulator within one group's values was 0.63 eV off, against 1.03 eV for predicting no change, but among the metal oxides alone it was hardly better than predicting no change. Barriers for electrons failed the same check (1.6 eV off, no better than no change), and oxynitrides, the interface's own dipole and the other properties are unchecked.", "properties": {"barrier for holes": {"bar": "missed, with an error in a change of 0.63 eV, where 0.5 was allowed and predicting no change gives 1.03", "least_change_taken_as_resolved": "0.65 eV"}}, "failed": {"barrier for electrons": "an error in a change of 1.63 eV, against a bar of 0.50 and 1.60 for predicting no change"}}, "known_limit": "Against 12 measured cases on GaN and SiC, ten of this method's conduction edges were within about 0.8 eV, as often high as low. MgO's was about 3 eV too low, and that of an oxide of Al and Ti 1.5 eV too high. So a change in the barrier for electrons between insulators was no better than predicting none.", "caveats": ["By our own rule, a cell is partly crystallised if its cations' strongest Bragg peak is over half a perfect crystal's. Glassy ones have 0.15 to 0.4 of it, and some lie between.", "The hybrid's gaps of these glasses can miss those of real films by about 2 eV either way. Silica's is 9.9 eV against a measured 8.9 (Afanas'ev and Stesmans, 2000), and MgO's barriers on GaN are 2.3 eV for holes and 0.1 for electrons, against a measured 1.2 and 2.8 (Supardan and colleagues, 2019)."], "quench_ps": 13.8, "partly_crystallised": false, "strongest_bragg_peak_of_the_cations": 0.353, "barriers_ev": {"electrons": 0.709, "holes": 1.346}, "r2scan_gap_at_one_k_point_ev": 2.427, "largest_force_left_ev_angstrom": 0.258, "structure_from_learned_potential": {"lattice_angstrom": [[9.567, 5.524, 0.0], [-9.567, 5.524, 0.0], [0.0, 0.0, 46.988]], "sites_fractional": [["Ga", 0.9982, 0.5014, 0.5971], ["Ga", 0.1672, 0.8357, 0.5979], ["Ga", 0.0004, 0.0003, 0.5959], ["Ga", 0.1643, 0.3369, 0.5975], ["Ga", 0.3297, 0.6677, 0.598], ["Ga", 0.3357, 0.1701, 0.5963], ["Ga", 0.4968, 0.5006, 0.5968], ["Ga", 0.67, 0.8351, 0.5949], ["Ga", 0.5031, 0.0023, 0.5969], ["Ga", 0.6642, 0.3325, 0.5956], ["Ga", 0.8298, 0.6624, 0.5971], ["Ga", 0.8337, 0.1688, 0.5988], ["N", 0.1655, 0.6699, 0.5835], ["N", 0.3357, 0.0023, 0.5837], ["N", 0.1669, 0.1698, 0.5841], ["N", 0.3305, 0.5029, 0.5835], ["N", 0.4993, 0.8328, 0.5841], ["N", 0.499, 0.3359, 0.5826], ["N", 0.6642, 0.6651, 0.5831], ["N", 0.8366, 0.0043, 0.5828], ["N", 0.6675, 0.1669, 0.5832], ["N", 0.831, 0.4983, 0.5834], ["N", 0.9992, 0.8314, 0.5836], ["N", 0.9978, 0.3333, 0.5838], ["Ga", 0.1667, 0.6673, 0.5422], ["Ga", 0.3336, 0.0001, 0.5421], ["Ga", 0.1668, 0.1675, 0.5421], ["Ga", 0.3328, 0.5006, 0.5421], ["Ga", 0.4992, 0.8329, 0.5421], ["Ga", 0.4998, 0.3338, 0.5415], ["Ga", 0.6663, 0.666, 0.5417], ["Ga", 0.8342, 0.0014, 0.5416], ["Ga", 0.6672, 0.1664, 0.5419], ["Ga", 0.8334, 0.4999, 0.5419], ["Ga", 0.0002, 0.8327, 0.5421], ["Ga", 0.9994, 0.333, 0.5423], ["N", 0.0, 0.5, 0.5282], ["N", 0.1667, 0.8333, 0.5282], ["N", 0.0, 0.0, 0.5282], ["N", 0.1667, 0.3333, 0.5282], ["N", 0.3333, 0.6667, 0.5282], ["N", 0.3333, 0.1667, 0.5282], ["N", 0.5, 0.5, 0.5282], ["N", 0.6667, 0.8333, 0.5282], ["N", 0.5, 0.0, 0.5282], ["N", 0.6667, 0.3333, 0.5282], ["N", 0.8333, 0.6667, 0.5282], ["N", 0.8333, 0.1667, 0.5282], ["Ga", 0.0, 0.5, 0.4866], ["Ga", 0.1667, 0.8333, 0.4866], ["Ga", 0.0, 0.0, 0.4866], ["Ga", 0.1667, 0.3333, 0.4866], ["Ga", 0.3333, 0.6667, 0.4866], ["Ga", 0.3333, 0.1667, 0.4866], ["Ga", 0.5, 0.5, 0.4866], ["Ga", 0.6667, 0.8333, 0.4866], ["Ga", 0.5, 0.0, 0.4866], ["Ga", 0.6667, 0.3333, 0.4866], ["Ga", 0.8333, 0.6667, 0.4866], ["Ga", 0.8333, 0.1667, 0.4866], ["N", 0.1667, 0.6667, 0.473], ["N", 0.3333, 1.0, 0.473], ["N", 0.1667, 0.1667, 0.473], ["N", 0.3333, 0.5, 0.473], ["N", 0.5, 0.8333, 0.473], ["N", 0.5, 0.3333, 0.473], ["N", 0.6667, 0.6667, 0.473], ["N", 0.8333, 1.0, 0.473], ["N", 0.6667, 0.1667, 0.473], ["N", 0.8333, 0.5, 0.473], ["N", 0.0, 0.8333, 0.473], ["N", 1.0, 0.3333, 0.473], ["Ga", 0.1667, 0.6667, 0.4313], ["Ga", 0.3333, 1.0, 0.4313], ["Ga", 0.1667, 0.1667, 0.4313], ["Ga", 0.3333, 0.5, 0.4313], ["Ga", 0.5, 0.8333, 0.4313], ["Ga", 0.5, 0.3333, 0.4313], ["Ga", 0.6667, 0.6667, 0.4313], ["Ga", 0.8333, 1.0, 0.4313], ["Ga", 0.6667, 0.1667, 0.4313], ["Ga", 0.8333, 0.5, 0.4313], ["Ga", 0.0, 0.8333, 0.4313], ["Ga", 1.0, 0.3333, 0.4313], ["N", 0.0, 0.5, 0.4177], ["N", 0.1667, 0.8333, 0.4177], ["N", 0.0, 0.0, 0.4177], ["N", 0.1667, 0.3333, 0.4177], ["N", 0.3333, 0.6667, 0.4177], ["N", 0.3333, 0.1667, 0.4177], ["N", 0.5, 0.5, 0.4177], ["N", 0.6667, 0.8333, 0.4177], ["N", 0.5, 0.0, 0.4177], ["N", 0.6667, 0.3333, 0.4177], ["N", 0.8333, 0.6667, 0.4177], ["N", 0.8333, 0.1667, 0.4177], ["Ga", 0.0, 0.5, 0.376], ["Ga", 0.1667, 0.8333, 0.376], ["Ga", 0.0, 0.0, 0.376], ["Ga", 0.1667, 0.3333, 0.376], ["Ga", 0.3333, 0.6667, 0.376], ["Ga", 0.3333, 0.1667, 0.376], ["Ga", 0.5, 0.5, 0.376], ["Ga", 0.6667, 0.8333, 0.376], ["Ga", 0.5, 0.0, 0.376], ["Ga", 0.6667, 0.3333, 0.376], ["Ga", 0.8333, 0.6667, 0.376], ["Ga", 0.8333, 0.1667, 0.376], ["N", 0.1667, 0.6667, 0.3624], ["N", 0.3333, 1.0, 0.3624], ["N", 0.1667, 0.1667, 0.3624], ["N", 0.3333, 0.5, 0.3624], ["N", 0.5, 0.8333, 0.3624], ["N", 0.5, 0.3333, 0.3624], ["N", 0.6667, 0.6667, 0.3624], ["N", 0.8333, 1.0, 0.3624], ["N", 0.6667, 0.1667, 0.3624], ["N", 0.8333, 0.5, 0.3624], ["N", 0.0, 0.8333, 0.3624], ["N", 1.0, 0.3333, 0.3624], ["H", 0.3333, 1.0, 0.3407], ["H", 0.1667, 0.1667, 0.3407], ["H", 0.3333, 0.5, 0.3407], ["H", 0.5, 0.8333, 0.3407], ["H", 0.6667, 0.6667, 0.3407], ["H", 0.6667, 0.1667, 0.3407], ["H", 0.8333, 0.5, 0.3407], ["H", 0.0, 0.8333, 0.3407], ["H", 1.0, 0.3333, 0.3407], ["Ga", 0.0032, 0.4996, 0.0016], ["Ga", 0.1702, 0.8373, 0.9999], ["Ga", 0.0003, 0.0024, 0.0012], ["Ga", 0.1725, 0.3366, 0.9983], ["Ga", 0.3375, 0.6705, 0.0017], ["Ga", 0.3338, 0.17, 0.9992], ["Ga", 0.5017, 0.4998, 0.9984], ["Ga", 0.6697, 0.8334, 0.9998], ["Ga", 0.5023, 0.0016, 0.0007], ["Ga", 0.6673, 0.3327, 0.0019], ["Ga", 0.8364, 0.6721, 0.0014], ["Ga", 0.8378, 0.1682, 0.0015], ["N", 0.1689, 0.6712, 0.014], ["N", 0.337, 0.0043, 0.0132], ["N", 0.1675, 0.1693, 0.0136], ["N", 0.3378, 0.5026, 0.0135], ["N", 0.5046, 0.8369, 0.0136], ["N", 0.5006, 0.3333, 0.0136], ["N", 0.6652, 0.6652, 0.014], ["N", 0.8343, 0.0008, 0.0141], ["N", 0.6698, 0.1678, 0.0144], ["N", 0.8358, 0.5015, 0.0135], ["N", 0.004, 0.8371, 0.0142], ["N", 0.0049, 0.3328, 0.0141], ["Ga", 0.1671, 0.6678, 0.0554], ["Ga", 0.3339, 0.001, 0.055], ["Ga", 0.167, 0.1676, 0.055], ["Ga", 0.3341, 0.4997, 0.055], ["Ga", 0.5011, 0.834, 0.0553], ["Ga", 0.4994, 0.3334, 0.0551], ["Ga", 0.6656, 0.666, 0.0551], ["Ga", 0.8333, 0.9998, 0.0555], ["Ga", 0.6671, 0.1667, 0.0557], ["Ga", 0.8337, 0.5003, 0.0554], ["Ga", 0.0009, 0.834, 0.0555], ["Ga", 0.0013, 0.3329, 0.0554], ["N", 0.0, 0.5, 0.0689], ["N", 0.1667, 0.8333, 0.0689], ["N", 0.0, 0.0, 0.0689], ["N", 0.1667, 0.3333, 0.0689], ["N", 0.3333, 0.6667, 0.0689], ["N", 0.3333, 0.1667, 0.0689], ["N", 0.5, 0.5, 0.0689], ["N", 0.6667, 0.8333, 0.0689], ["N", 0.5, 0.0, 0.0689], ["N", 0.6667, 0.3333, 0.0689], ["N", 0.8333, 0.6667, 0.0689], ["N", 0.8333, 0.1667, 0.0689], ["Ga", 0.0, 0.5, 0.1105], ["Ga", 0.1667, 0.8333, 0.1105], ["Ga", 0.0, 0.0, 0.1105], ["Ga", 0.1667, 0.3333, 0.1105], ["Ga", 0.3333, 0.6667, 0.1105], ["Ga", 0.3333, 0.1667, 0.1105], ["Ga", 0.5, 0.5, 0.1105], ["Ga", 0.6667, 0.8333, 0.1105], ["Ga", 0.5, 0.0, 0.1105], ["Ga", 0.6667, 0.3333, 0.1105], ["Ga", 0.8333, 0.6667, 0.1105], ["Ga", 0.8333, 0.1667, 0.1105], ["N", 0.1667, 0.6667, 0.1242], ["N", 0.3333, 1.0, 0.1242], ["N", 0.1667, 0.1667, 0.1242], ["N", 0.3333, 0.5, 0.1242], ["N", 0.5, 0.8333, 0.1242], ["N", 0.5, 0.3333, 0.1242], ["N", 0.6667, 0.6667, 0.1242], ["N", 0.8333, 1.0, 0.1242], ["N", 0.6667, 0.1667, 0.1242], ["N", 0.8333, 0.5, 0.1242], ["N", 0.0, 0.8333, 0.1242], ["N", 1.0, 0.3333, 0.1242], ["Ga", 0.1667, 0.6667, 0.1658], ["Ga", 0.3333, 1.0, 0.1658], ["Ga", 0.1667, 0.1667, 0.1658], ["Ga", 0.3333, 0.5, 0.1658], ["Ga", 0.5, 0.8333, 0.1658], ["Ga", 0.5, 0.3333, 0.1658], ["Ga", 0.6667, 0.6667, 0.1658], ["Ga", 0.8333, 1.0, 0.1658], ["Ga", 0.6667, 0.1667, 0.1658], ["Ga", 0.8333, 0.5, 0.1658], ["Ga", 0.0, 0.8333, 0.1658], ["Ga", 1.0, 0.3333, 0.1658], ["N", 0.0, 0.5, 0.1794], ["N", 0.1667, 0.8333, 0.1794], ["N", 0.0, 0.0, 0.1794], ["N", 0.1667, 0.3333, 0.1794], ["N", 0.3333, 0.6667, 0.1794], ["N", 0.3333, 0.1667, 0.1794], ["N", 0.5, 0.5, 0.1794], ["N", 0.6667, 0.8333, 0.1794], ["N", 0.5, 0.0, 0.1794], ["N", 0.6667, 0.3333, 0.1794], ["N", 0.8333, 0.6667, 0.1794], ["N", 0.8333, 0.1667, 0.1794], ["Ga", 0.0, 0.5, 0.2211], ["Ga", 0.1667, 0.8333, 0.2211], ["Ga", 0.0, 0.0, 0.2211], ["Ga", 0.1667, 0.3333, 0.2211], ["Ga", 0.3333, 0.6667, 0.2211], ["Ga", 0.3333, 0.1667, 0.2211], ["Ga", 0.5, 0.5, 0.2211], ["Ga", 0.6667, 0.8333, 0.2211], ["Ga", 0.5, 0.0, 0.2211], ["Ga", 0.6667, 0.3333, 0.2211], ["Ga", 0.8333, 0.6667, 0.2211], ["Ga", 0.8333, 0.1667, 0.2211], ["N", 0.1667, 0.6667, 0.2347], ["N", 0.3333, 1.0, 0.2347], ["N", 0.1667, 0.1667, 0.2347], ["N", 0.3333, 0.5, 0.2347], ["N", 0.5, 0.8333, 0.2347], ["N", 0.5, 0.3333, 0.2347], ["N", 0.6667, 0.6667, 0.2347], ["N", 0.8333, 1.0, 0.2347], ["N", 0.6667, 0.1667, 0.2347], ["N", 0.8333, 0.5, 0.2347], ["N", 0.0, 0.8333, 0.2347], ["N", 1.0, 0.3333, 0.2347], ["H", 0.3333, 1.0, 0.2564], ["H", 0.1667, 0.1667, 0.2564], ["H", 0.3333, 0.5, 0.2564], ["H", 0.5, 0.8333, 0.2564], ["H", 0.6667, 0.6667, 0.2564], ["H", 0.6667, 0.1667, 0.2564], ["H", 0.8333, 0.5, 0.2564], ["H", 0.0, 0.8333, 0.2564], ["H", 1.0, 0.3333, 0.2564], ["O", 0.0643, 0.6592, 0.7406], ["O", 0.5484, 0.3886, 0.912], ["O", 0.7375, 0.8021, 0.7424], ["Nb", 0.6241, 0.8506, 0.7201], ["O", 0.5448, 0.8367, 0.8005], ["O", 0.8524, 0.2249, 0.8112], ["O", 0.2022, 0.4835, 0.7459], ["O", 0.1854, 0.8759, 0.9609], ["O", 0.7044, 0.8564, 0.6337], ["O", 0.0243, 0.4845, 0.7942], ["O", 0.7113, 0.6657, 0.914], ["Nb", 0.9745, 0.1642, 0.8206], ["O", 0.0155, 0.8729, 0.6833], ["O", 0.8529, 0.072, 0.8541], ["Nb", 0.4824, 0.1315, 0.8268], ["O", 0.9946, 0.8685, 0.916], ["Hf", 0.762, 0.3111, 0.7888], ["Hf", 0.9752, 0.5393, 0.8861], ["O", 0.4545, 0.7017, 0.7277], ["O", 0.1234, 0.3097, 0.7995], ["O", 0.1962, 0.8693, 0.6372], ["O", 0.3362, 0.1747, 0.6361], ["Hf", 0.5234, 0.6688, 0.8287], ["O", 0.8505, 0.4803, 0.9197], ["Nb", 0.2176, 0.4967, 0.7845], ["Nb", 0.4488, 0.913, 0.7785], ["O", 0.4731, 0.3341, 0.6815], ["O", 0.2682, 0.698, 0.7792], ["O", 0.6697, 0.3243, 0.9614], ["Nb", 0.807, 0.8391, 0.9313], ["O", 0.2093, 0.3679, 0.9595], ["O", 0.0605, 0.7882, 0.7999], ["Nb", 0.6845, 0.9987, 0.8726], ["O", 0.6532, 0.2254, 0.6888], ["O", 0.0711, 0.7034, 0.8585], ["Nb", 0.1538, 0.8623, 0.8368], ["O", 0.0358, 0.4029, 0.8758], ["O", 0.4608, 0.481, 0.6352], ["Nb", 0.2141, 0.4155, 0.8715], ["O", 0.3414, 0.0249, 0.6787], ["Hf", 0.7319, 0.8693, 0.781], ["O", 0.395, 0.548, 0.7961], ["Nb", 0.3276, 0.3658, 0.6618], ["O", 0.9978, 0.9992, 0.961], ["O", 0.1717, 0.3591, 0.6374], ["O", 0.0807, 0.9715, 0.8471], ["Hf", 0.3418, 0.8428, 0.6622], ["O", 0.3397, 0.1757, 0.8229], ["O", 0.214, 0.6831, 0.689], ["O", 0.0334, 0.4857, 0.9639], ["O", 0.7727, 0.9461, 0.9068], ["O", 0.6954, 0.8379, 0.9615], ["Hf", 0.2626, 0.1489, 0.8636], ["O", 0.9821, 0.3879, 0.6925], ["O", 0.6254, 0.3047, 0.6341], ["Nb", 0.8152, 0.2555, 0.7083], ["O", 0.8118, 0.6567, 0.6358], ["O", 0.3132, 0.9868, 0.859], ["O", 0.5146, 0.9949, 0.6375], ["O", 0.2955, 0.4769, 0.6844], ["Nb", 0.1391, 0.988, 0.9395], ["Hf", 0.6842, 0.9911, 0.6596], ["Nb", 0.0039, 0.6281, 0.7776], ["O", 0.6972, 0.7237, 0.8074], ["O", 0.8321, 0.6815, 0.9628], ["O", 0.3039, 0.1748, 0.9603], ["O", 0.1296, 0.2342, 0.8518], ["O", 0.8133, 0.5107, 0.7775], ["O", 0.0099, 0.5058, 0.6354], ["O", 0.5088, 0.4708, 0.9595], ["Hf", 0.136, 0.5017, 0.6625], ["O", 0.2664, 0.4633, 0.9124], ["Hf", 0.2571, 0.6822, 0.7315], ["O", 0.0068, 0.9789, 0.6356], ["Hf", 0.3506, 0.3383, 0.9312], ["O", 0.7187, 0.8359, 0.6856], ["O", 0.9176, 0.0174, 0.7957], ["Nb", 0.1646, 0.0098, 0.6634], ["O", 0.5621, 0.5363, 0.8509], ["O", 0.6699, 0.1191, 0.9054], ["O", 0.8252, 0.1694, 0.9616], ["O", 0.8161, 0.153, 0.6375], ["Hf", 0.713, 0.5136, 0.9392], ["Nb", 0.6783, 0.1667, 0.9432], ["O", 0.3667, 0.8891, 0.743], ["O", 0.8004, 0.2818, 0.7464], ["Nb", 0.5077, 0.21, 0.6632], ["O", 0.5822, 0.8153, 0.8613], ["O", 0.4908, 0.23, 0.8657], ["O", 0.7841, 0.0776, 0.7005], ["O", 0.3346, 0.6779, 0.9624], ["O", 0.3425, 0.9345, 0.809], ["O", 0.1873, 0.1738, 0.6782], ["O", 0.5924, 0.0643, 0.8491], ["O", 0.2376, 0.1274, 0.9097], ["O", 0.638, 0.3141, 0.8191], ["O", 0.3093, 0.6766, 0.6376], ["Nb", 0.6001, 0.4211, 0.8718], ["Nb", 0.1906, 0.5417, 0.9417], ["O", 0.3444, 0.347, 0.8817], ["O", 0.5135, 0.8947, 0.6871], ["O", 0.312, 0.5614, 0.8483], ["O", 0.5663, 0.1146, 0.787], ["O", 0.7851, 0.4814, 0.8665], ["Hf", 0.8445, 0.8148, 0.6575], ["O", 0.6344, 0.9588, 0.7538], ["O", 0.1446, 0.626, 0.9129], ["O", 0.5265, 0.0261, 0.9611]]}, "structure_after_r2scan": {"lattice_angstrom": [[9.567, 5.524, 0.0], [-9.567, 5.524, 0.0], [0.0, 0.0, 46.988]], "sites_fractional": [["Ga", 0.9979, 0.5004, 0.5974], ["Ga", 0.1666, 0.8346, 0.5978], ["Ga", 0.9992, 0.9986, 0.5961], ["Ga", 0.1635, 0.3355, 0.5976], ["Ga", 0.3287, 0.6661, 0.5983], ["Ga", 0.3348, 0.1687, 0.5965], ["Ga", 0.4959, 0.4993, 0.5969], ["Ga", 0.669, 0.8342, 0.5953], ["Ga", 0.5022, 0.0011, 0.5974], ["Ga", 0.6632, 0.3311, 0.596], ["Ga", 0.8292, 0.6618, 0.5971], ["Ga", 0.8327, 0.1671, 0.5989], ["N", 0.1649, 0.6686, 0.5836], ["N", 0.3353, 0.0013, 0.5838], ["N", 0.1662, 0.1684, 0.5843], ["N", 0.3295, 0.5016, 0.5836], ["N", 0.4986, 0.8319, 0.5843], ["N", 0.4985, 0.3348, 0.5827], ["N", 0.6634, 0.6644, 0.5833], ["N", 0.8359, 0.0029, 0.583], ["N", 0.6668, 0.1657, 0.5834], ["N", 0.8303, 0.4972, 0.5836], ["N", 0.9986, 0.8304, 0.5836], ["N", 0.9972, 0.3323, 0.5839], ["Ga", 0.1666, 0.6671, 0.5423], ["Ga", 0.3338, 1.0, 0.5422], ["Ga", 0.1667, 0.1674, 0.5422], ["Ga", 0.3327, 0.5005, 0.5422], ["Ga", 0.4992, 0.8328, 0.5423], ["Ga", 0.4999, 0.3337, 0.5416], ["Ga", 0.6661, 0.666, 0.5418], ["Ga", 0.8341, 0.0014, 0.5418], ["Ga", 0.667, 0.1662, 0.5421], ["Ga", 0.8333, 0.4997, 0.542], ["Ga", 0.0001, 0.8326, 0.5421], ["Ga", 0.9993, 0.3328, 0.5424], ["N", 0.0, 0.5, 0.5282], ["N", 0.1667, 0.8333, 0.5282], ["N", 0.0, 0.0, 0.5282], ["N", 0.1667, 0.3333, 0.5282], ["N", 0.3333, 0.6667, 0.5282], ["N", 0.3333, 0.1667, 0.5282], ["N", 0.5, 0.5, 0.5282], ["N", 0.6667, 0.8333, 0.5282], ["N", 0.5, 0.0, 0.5282], ["N", 0.6667, 0.3333, 0.5282], ["N", 0.8333, 0.6667, 0.5282], ["N", 0.8333, 0.1667, 0.5282], ["Ga", 0.0, 0.5, 0.4866], ["Ga", 0.1667, 0.8333, 0.4866], ["Ga", 0.0, 0.0, 0.4866], ["Ga", 0.1667, 0.3333, 0.4866], ["Ga", 0.3333, 0.6667, 0.4866], ["Ga", 0.3333, 0.1667, 0.4866], ["Ga", 0.5, 0.5, 0.4866], ["Ga", 0.6667, 0.8333, 0.4866], ["Ga", 0.5, 0.0, 0.4866], ["Ga", 0.6667, 0.3333, 0.4866], ["Ga", 0.8333, 0.6667, 0.4866], ["Ga", 0.8333, 0.1667, 0.4866], ["N", 0.1667, 0.6667, 0.473], ["N", 0.3333, 1.0, 0.473], ["N", 0.1667, 0.1667, 0.473], ["N", 0.3333, 0.5, 0.473], ["N", 0.5, 0.8333, 0.473], ["N", 0.5, 0.3333, 0.473], ["N", 0.6667, 0.6667, 0.473], ["N", 0.8333, 1.0, 0.473], ["N", 0.6667, 0.1667, 0.473], ["N", 0.8333, 0.5, 0.473], ["N", 0.0, 0.8333, 0.473], ["N", 1.0, 0.3333, 0.473], ["Ga", 0.1667, 0.6667, 0.4313], ["Ga", 0.3333, 1.0, 0.4313], ["Ga", 0.1667, 0.1667, 0.4313], ["Ga", 0.3333, 0.5, 0.4313], ["Ga", 0.5, 0.8333, 0.4313], ["Ga", 0.5, 0.3333, 0.4313], ["Ga", 0.6667, 0.6667, 0.4313], ["Ga", 0.8333, 1.0, 0.4313], ["Ga", 0.6667, 0.1667, 0.4313], ["Ga", 0.8333, 0.5, 0.4313], ["Ga", 0.0, 0.8333, 0.4313], ["Ga", 1.0, 0.3333, 0.4313], ["N", 0.0, 0.5, 0.4177], ["N", 0.1667, 0.8333, 0.4177], ["N", 0.0, 0.0, 0.4177], ["N", 0.1667, 0.3333, 0.4177], ["N", 0.3333, 0.6667, 0.4177], ["N", 0.3333, 0.1667, 0.4177], ["N", 0.5, 0.5, 0.4177], ["N", 0.6667, 0.8333, 0.4177], ["N", 0.5, 0.0, 0.4177], ["N", 0.6667, 0.3333, 0.4177], ["N", 0.8333, 0.6667, 0.4177], ["N", 0.8333, 0.1667, 0.4177], ["Ga", 0.0, 0.5, 0.376], ["Ga", 0.1667, 0.8333, 0.376], ["Ga", 0.0, 0.0, 0.376], ["Ga", 0.1667, 0.3333, 0.376], ["Ga", 0.3333, 0.6667, 0.376], ["Ga", 0.3333, 0.1667, 0.376], ["Ga", 0.5, 0.5, 0.376], ["Ga", 0.6667, 0.8333, 0.376], ["Ga", 0.5, 0.0, 0.376], ["Ga", 0.6667, 0.3333, 0.376], ["Ga", 0.8333, 0.6667, 0.376], ["Ga", 0.8333, 0.1667, 0.376], ["N", 0.1667, 0.6667, 0.3624], ["N", 0.3333, 1.0, 0.3624], ["N", 0.1667, 0.1667, 0.3624], ["N", 0.3333, 0.5, 0.3624], ["N", 0.5, 0.8333, 0.3624], ["N", 0.5, 0.3333, 0.3624], ["N", 0.6667, 0.6667, 0.3624], ["N", 0.8333, 1.0, 0.3624], ["N", 0.6667, 0.1667, 0.3624], ["N", 0.8333, 0.5, 0.3624], ["N", 0.0, 0.8333, 0.3624], ["N", 1.0, 0.3333, 0.3624], ["H", 0.3333, 1.0, 0.3407], ["H", 0.1667, 0.1667, 0.3407], ["H", 0.3333, 0.5, 0.3407], ["H", 0.5, 0.8333, 0.3407], ["H", 0.6667, 0.6667, 0.3407], ["H", 0.6667, 0.1667, 0.3407], ["H", 0.8333, 0.5, 0.3407], ["H", 0.0, 0.8333, 0.3407], ["H", 1.0, 0.3333, 0.3407], ["Ga", 0.0024, 0.4987, 0.0019], ["Ga", 0.1698, 0.8364, 0.0002], ["Ga", 0.9987, 0.0005, 0.0016], ["Ga", 0.1709, 0.3353, 0.9984], ["Ga", 0.3367, 0.6701, 0.0002], ["Ga", 0.333, 0.1687, 0.9989], ["Ga", 0.5005, 0.4974, 0.9973], ["Ga", 0.669, 0.8319, 0.9991], ["Ga", 0.5057, 0.006, 0.9987], ["Ga", 0.6657, 0.3319, 0.0027], ["Ga", 0.834, 0.6674, 0.9999], ["Ga", 0.8371, 0.1691, 0.0007], ["N", 0.1693, 0.6702, 0.0138], ["N", 0.3382, 0.0042, 0.0128], ["N", 0.1668, 0.168, 0.0135], ["N", 0.3377, 0.5025, 0.0128], ["N", 0.5038, 0.8377, 0.0124], ["N", 0.4981, 0.3325, 0.0137], ["N", 0.6645, 0.6632, 0.0133], ["N", 0.8328, 0.0005, 0.0137], ["N", 0.6706, 0.168, 0.0147], ["N", 0.8354, 0.5004, 0.0138], ["N", 0.0011, 0.8336, 0.0138], ["N", 0.0045, 0.3319, 0.0142], ["Ga", 0.1675, 0.6677, 0.0553], ["Ga", 0.3346, 0.0013, 0.0547], ["Ga", 0.167, 0.1676, 0.055], ["Ga", 0.3343, 0.5, 0.0545], ["Ga", 0.5009, 0.8343, 0.0546], ["Ga", 0.4989, 0.3335, 0.0551], ["Ga", 0.6655, 0.6655, 0.0547], ["Ga", 0.8329, 0.9999, 0.0553], ["Ga", 0.6669, 0.1663, 0.0557], ["Ga", 0.8338, 0.5006, 0.0554], ["Ga", 1.0, 0.833, 0.0553], ["Ga", 0.001, 0.3325, 0.0554], ["N", 0.0, 0.5, 0.0689], ["N", 0.1667, 0.8333, 0.0689], ["N", 0.0, 0.0, 0.0689], ["N", 0.1667, 0.3333, 0.0689], ["N", 0.3333, 0.6667, 0.0689], ["N", 0.3333, 0.1667, 0.0689], ["N", 0.5, 0.5, 0.0689], ["N", 0.6667, 0.8333, 0.0689], ["N", 0.5, 0.0, 0.0689], ["N", 0.6667, 0.3333, 0.0689], ["N", 0.8333, 0.6667, 0.0689], ["N", 0.8333, 0.1667, 0.0689], ["Ga", 0.0, 0.5, 0.1105], ["Ga", 0.1667, 0.8333, 0.1105], ["Ga", 0.0, 0.0, 0.1105], ["Ga", 0.1667, 0.3333, 0.1105], ["Ga", 0.3333, 0.6667, 0.1105], ["Ga", 0.3333, 0.1667, 0.1105], ["Ga", 0.5, 0.5, 0.1105], ["Ga", 0.6667, 0.8333, 0.1105], ["Ga", 0.5, 0.0, 0.1105], ["Ga", 0.6667, 0.3333, 0.1105], ["Ga", 0.8333, 0.6667, 0.1105], ["Ga", 0.8333, 0.1667, 0.1105], ["N", 0.1667, 0.6667, 0.1242], ["N", 0.3333, 1.0, 0.1242], ["N", 0.1667, 0.1667, 0.1242], ["N", 0.3333, 0.5, 0.1242], ["N", 0.5, 0.8333, 0.1242], ["N", 0.5, 0.3333, 0.1242], ["N", 0.6667, 0.6667, 0.1242], ["N", 0.8333, 1.0, 0.1242], ["N", 0.6667, 0.1667, 0.1242], ["N", 0.8333, 0.5, 0.1242], ["N", 0.0, 0.8333, 0.1242], ["N", 1.0, 0.3333, 0.1242], ["Ga", 0.1667, 0.6667, 0.1658], ["Ga", 0.3333, 1.0, 0.1658], ["Ga", 0.1667, 0.1667, 0.1658], ["Ga", 0.3333, 0.5, 0.1658], ["Ga", 0.5, 0.8333, 0.1658], ["Ga", 0.5, 0.3333, 0.1658], ["Ga", 0.6667, 0.6667, 0.1658], ["Ga", 0.8333, 1.0, 0.1658], ["Ga", 0.6667, 0.1667, 0.1658], ["Ga", 0.8333, 0.5, 0.1658], ["Ga", 0.0, 0.8333, 0.1658], ["Ga", 1.0, 0.3333, 0.1658], ["N", 0.0, 0.5, 0.1794], ["N", 0.1667, 0.8333, 0.1794], ["N", 0.0, 0.0, 0.1794], ["N", 0.1667, 0.3333, 0.1794], ["N", 0.3333, 0.6667, 0.1794], ["N", 0.3333, 0.1667, 0.1794], ["N", 0.5, 0.5, 0.1794], ["N", 0.6667, 0.8333, 0.1794], ["N", 0.5, 0.0, 0.1794], ["N", 0.6667, 0.3333, 0.1794], ["N", 0.8333, 0.6667, 0.1794], ["N", 0.8333, 0.1667, 0.1794], ["Ga", 0.0, 0.5, 0.2211], ["Ga", 0.1667, 0.8333, 0.2211], ["Ga", 0.0, 0.0, 0.2211], ["Ga", 0.1667, 0.3333, 0.2211], ["Ga", 0.3333, 0.6667, 0.2211], ["Ga", 0.3333, 0.1667, 0.2211], ["Ga", 0.5, 0.5, 0.2211], ["Ga", 0.6667, 0.8333, 0.2211], ["Ga", 0.5, 0.0, 0.2211], ["Ga", 0.6667, 0.3333, 0.2211], ["Ga", 0.8333, 0.6667, 0.2211], ["Ga", 0.8333, 0.1667, 0.2211], ["N", 0.1667, 0.6667, 0.2347], ["N", 0.3333, 1.0, 0.2347], ["N", 0.1667, 0.1667, 0.2347], ["N", 0.3333, 0.5, 0.2347], ["N", 0.5, 0.8333, 0.2347], ["N", 0.5, 0.3333, 0.2347], ["N", 0.6667, 0.6667, 0.2347], ["N", 0.8333, 1.0, 0.2347], ["N", 0.6667, 0.1667, 0.2347], ["N", 0.8333, 0.5, 0.2347], ["N", 0.0, 0.8333, 0.2347], ["N", 1.0, 0.3333, 0.2347], ["H", 0.3333, 1.0, 0.2564], ["H", 0.1667, 0.1667, 0.2564], ["H", 0.3333, 0.5, 0.2564], ["H", 0.5, 0.8333, 0.2564], ["H", 0.6667, 0.6667, 0.2564], ["H", 0.6667, 0.1667, 0.2564], ["H", 0.8333, 0.5, 0.2564], ["H", 0.0, 0.8333, 0.2564], ["H", 1.0, 0.3333, 0.2564], ["O", 0.0459, 0.6283, 0.7436], ["O", 0.5297, 0.371, 0.9088], ["O", 0.7211, 0.7896, 0.7432], ["Nb", 0.6102, 0.8378, 0.7203], ["O", 0.5338, 0.8258, 0.8021], ["O", 0.8355, 0.2329, 0.8119], ["O", 0.1879, 0.4641, 0.7471], ["O", 0.1808, 0.8679, 0.9612], ["O", 0.7012, 0.854, 0.6342], ["O", 0.0516, 0.5066, 0.7995], ["O", 0.7047, 0.6534, 0.9129], ["Nb", 0.9509, 0.159, 0.8212], ["O", 0.0126, 0.8662, 0.6832], ["O", 0.8204, 0.0495, 0.8518], ["Nb", 0.4361, 0.0809, 0.8309], ["O", 0.9908, 0.8589, 0.9165], ["Hf", 0.7082, 0.276, 0.7918], ["Hf", 0.9467, 0.4957, 0.8864], ["O", 0.4397, 0.6866, 0.7258], ["O", 0.1094, 0.2985, 0.8013], ["O", 0.1934, 0.8659, 0.6371], ["O", 0.3323, 0.1698, 0.6362], ["Hf", 0.5159, 0.6537, 0.8292], ["O", 0.8124, 0.4115, 0.9205], ["Nb", 0.2164, 0.4818, 0.7857], ["Nb", 0.4231, 0.8866, 0.7789], ["O", 0.4685, 0.3291, 0.6815], ["O", 0.2844, 0.6858, 0.7779], ["O", 0.6561, 0.3226, 0.9632], ["Nb", 0.8018, 0.8232, 0.9307], ["O", 0.2003, 0.3604, 0.9592], ["O", 0.0322, 0.7666, 0.7997], ["Nb", 0.6648, 0.9733, 0.8743], ["O", 0.6484, 0.2212, 0.6893], ["O", 0.0271, 0.6609, 0.859], ["Nb", 0.1118, 0.8226, 0.8381], ["O", 0.0114, 0.3704, 0.8723], ["O", 0.4557, 0.4754, 0.6351], ["Nb", 0.1976, 0.3943, 0.8699], ["O", 0.3371, 0.02, 0.6788], ["Hf", 0.715, 0.8591, 0.7817], ["O", 0.3954, 0.5312, 0.7953], ["Nb", 0.3241, 0.3617, 0.6621], ["O", 0.9926, 0.9905, 0.9617], ["O", 0.166, 0.3522, 0.6376], ["O", 0.0406, 0.9324, 0.849], ["Hf", 0.335, 0.834, 0.6627], ["O", 0.3005, 0.135, 0.8244], ["O", 0.2047, 0.6736, 0.6892], ["O", 0.0296, 0.4836, 0.9641], ["O", 0.7684, 0.9312, 0.906], ["O", 0.6922, 0.8252, 0.961], ["Hf", 0.2229, 0.1128, 0.8644], ["O", 0.9725, 0.378, 0.6941], ["O", 0.6208, 0.2986, 0.6342], ["Nb", 0.8042, 0.2485, 0.7109], ["O", 0.8085, 0.6546, 0.6358], ["O", 0.2719, 0.9426, 0.8603], ["O", 0.5104, 0.9914, 0.6379], ["O", 0.2898, 0.472, 0.6845], ["Nb", 0.1327, 0.9801, 0.9406], ["Hf", 0.681, 0.9883, 0.6603], ["Nb", 0.9794, 0.6006, 0.7803], ["O", 0.6925, 0.7187, 0.8084], ["O", 0.822, 0.6579, 0.9611], ["O", 0.2982, 0.1669, 0.9598], ["O", 0.0974, 0.203, 0.8522], ["O", 0.7882, 0.4792, 0.7831], ["O", 0.0063, 0.5011, 0.6357], ["O", 0.5008, 0.4613, 0.958], ["Hf", 0.125, 0.4901, 0.6636], ["O", 0.2491, 0.4389, 0.9105], ["Hf", 0.2412, 0.6627, 0.7322], ["O", 0.0025, 0.9743, 0.6358], ["Hf", 0.3416, 0.3247, 0.9292], ["O", 0.7164, 0.8345, 0.6862], ["O", 0.8967, 0.0195, 0.7949], ["Nb", 0.1613, 0.0052, 0.6636], ["O", 0.5481, 0.5102, 0.8479], ["O", 0.6698, 0.1084, 0.905], ["O", 0.8316, 0.1805, 0.9608], ["O", 0.8121, 0.1476, 0.6376], ["Hf", 0.6914, 0.4914, 0.937], ["Nb", 0.6937, 0.1872, 0.9408], ["O", 0.3447, 0.8719, 0.7429], ["O", 0.7755, 0.2664, 0.749], ["Nb", 0.5038, 0.2045, 0.6635], ["O", 0.5639, 0.7876, 0.8637], ["O", 0.4424, 0.1769, 0.8692], ["O", 0.7727, 0.0718, 0.7024], ["O", 0.3276, 0.6683, 0.9607], ["O", 0.3097, 0.8944, 0.8106], ["O", 0.1825, 0.1697, 0.678], ["O", 0.5564, 0.0261, 0.8515], ["O", 0.2186, 0.1197, 0.9101], ["O", 0.5945, 0.2832, 0.8261], ["O", 0.3058, 0.6723, 0.6377], ["Nb", 0.5688, 0.3744, 0.8654], ["Nb", 0.181, 0.525, 0.9416], ["O", 0.3256, 0.3242, 0.8766], ["O", 0.5071, 0.8871, 0.6869], ["O", 0.2944, 0.5383, 0.8459], ["O", 0.5259, 0.0904, 0.79], ["O", 0.7553, 0.4453, 0.869], ["Hf", 0.8412, 0.8109, 0.658], ["O", 0.6106, 0.9414, 0.7542], ["O", 0.1187, 0.5904, 0.9115], ["O", 0.5412, 0.0439, 0.96]]}, "definitions": "The barrier for holes is the channel's valence edge less the insulator's, and that for electrons is the insulator's conduction edge less the channel's. By our own rule, the glass's valence edge passes over one filled level for every 20 anions, which in oxides usually puts it 0.2 to 0.7 eV under the highest, and with nitrogen can put it further. Its conduction edge passes over up to as many empty levels that are spread over fewer than ten atoms.", "run_times": ["r²SCAN and HSE06 on the channel's crystal (4 atoms): 11 s on 16 vCPUs (Intel Xeon).", "melt, quench and vibrations of the glass with PET-MAD, 6 runs (99 atoms): 2,102 to 2,988 s each on 4 vCPUs (AMD EPYC).", "r²SCAN relaxation of the glass in the DFT code, 6 runs (99 atoms): 211 to 707 s each on 16 vCPUs (AMD EPYC, Intel Xeon).", "levels of the glass in the DFT code, once with HSE06 and twice with dielectric-dependent PBE0, 6 runs (99 atoms): 361 to 695 s each on 16 vCPUs (AMD EPYC, Intel Xeon).", "melt and quench of the insulator on the channel with PET-MAD, 10 runs (276 atoms): 835 to 1,958 s each on 16 vCPUs (AMD EPYC, Intel Xeon).", "r²SCAN relaxation of the stack in the DFT code, 10 runs (366 atoms): 348 to 1,530 s each on 16 vCPUs (AMD EPYC, Intel Xeon)."]}